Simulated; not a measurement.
{"material": "amorphous Mg₀.₆Y₀.₄O₁.₀₃N₀.₁₁ on GaN", "family": "amorphous insulators on GaN and silicon carbide", "design": {"channel": "GaN", "host": "Mg", "guest": "Y", "share": 0.4, "nitrogen": 0.1}, "what": "one cell of amorphous Mg₀.₆Y₀.₄O₁.₀₃N₀.₁₁", "formula": "Mg33Y22N6O57", "method": "Quenched from the melt with the learned potential PET-MAD, which also gave the vibrations, and relaxed with its cell in r²SCAN (our DFT code). The gap with vibrations is from one snapshot, so its difference from the gap at rest is noisy. A gap is at Γ. It passes over one filled level for every 20 anions, and up to as many empty ones that are spread over fewer than ten atoms. The optical permittivity is from r²SCAN in VASP.", "check_against_measurements": {"summary": "Barriers for holes were compared with 18 photoemission values from three groups, mostly of simple oxides on GaN. A change of insulator within one group's values was 0.63 eV off, against 1.03 eV for predicting no change, but among the metal oxides alone it was hardly better than predicting no change. Barriers for electrons failed the same check (1.6 eV off, no better than no change), and oxynitrides, the interface's own dipole and the other properties are unchecked.", "properties": {"barrier for holes": {"bar": "missed, with an error in a change of 0.63 eV, where 0.5 was allowed and predicting no change gives 1.03", "least_change_taken_as_resolved": "0.65 eV"}}, "failed": {"barrier for electrons": "an error in a change of 1.63 eV, against a bar of 0.50 and 1.60 for predicting no change"}}, "known_limit": "Against 12 measured cases on GaN and SiC, ten of this method's conduction edges were within about 0.8 eV, as often high as low. MgO's was about 3 eV too low, and that of an oxide of Al and Ti 1.5 eV too high. So a change in the barrier for electrons between insulators was no better than predicting none.", "caveats": ["By our own rule, a cell is partly crystallised if its cations' strongest Bragg peak is over half a perfect crystal's. Glassy ones have 0.15 to 0.4 of it, and some lie between.", "The hybrid's gaps of these glasses can miss those of real films by about 2 eV either way. Silica's is 9.9 eV against a measured 8.9 (Afanas'ev and Stesmans, 2000), and MgO's barriers on GaN are 2.3 eV for holes and 0.1 for electrons, against a measured 1.2 and 2.8 (Supardan and colleagues, 2019)."], "quench_ps": 14.1, "partly_crystallised": false, "density_g_cm3": 4.004, "optical_permittivity_zz": 3.686, "gap_ev": {"r2scan": 2.643, "hse06": 3.419, "dielectric_dependent_pbe0": 4.303, "dielectric_dependent_pbe0_with_vibrations": 4.032}, "cations": {"Mg": {"anions_around": 4.485, "median_bond_angstrom": 2.03}, "Y": {"anions_around": 6.273, "median_bond_angstrom": 2.306}}, "largest_force_left_ev_angstrom": 0.034, "structure_from_learned_potential": {"lattice_angstrom": [[11.595, 0.0, 0.0], [0.0, 11.595, 0.0], [0.0, 0.0, 11.595]], "sites_fractional": [["O", 0.2247, 0.3572, 0.0737], ["O", 0.9625, 0.062, 0.1468], ["Y", 0.278, 0.1071, 0.5007], ["O", 0.5835, 0.9539, 0.8323], ["Mg", 0.0997, 0.7043, 0.0305], ["Mg", 0.3657, 0.9815, 0.1633], ["Mg", 0.5526, 0.3299, 0.8176], ["Mg", 0.5395, 0.5632, 0.9952], ["O", 0.9367, 0.1843, 0.5063], ["Y", 0.1436, 0.8766, 0.2804], ["O", 0.3229, 0.9182, 0.5455], ["Mg", 0.3314, 0.4829, 0.0992], ["Y", 0.7224, 0.728, 0.4275], ["O", 0.8411, 0.5497, 0.8527], ["Mg", 0.6755, 0.573, 0.795], ["Y", 0.4318, 0.2102, 0.2548], ["Mg", 0.382, 0.754, 0.1162], ["O", 0.0409, 0.9077, 0.6278], ["O", 0.4302, 0.7533, 0.7751], ["Mg", 0.9558, 0.8156, 0.5171], ["O", 0.3159, 0.5296, 0.2673], ["Mg", 0.8839, 0.7401, 0.197], ["Y", 0.6437, 0.2791, 0.0639], ["Mg", 0.8927, 0.1898, 0.0536], ["O", 0.0609, 0.9915, 0.9133], ["O", 0.9892, 0.6618, 0.6134], ["Mg", 0.304, 0.1638, 0.7627], ["Y", 0.4471, 0.9404, 0.695], ["O", 0.3807, 0.5509, 0.9499], ["O", 0.5124, 0.6458, 0.1414], ["O", 0.6705, 0.3985, 0.3097], ["O", 0.2568, 0.7597, 0.0055], ["O", 0.2376, 0.5411, 0.7578], ["Mg", 0.6497, 0.7535, 0.1482], ["O", 0.971, 0.755, 0.9253], ["O", 0.3663, 0.3295, 0.8237], ["O", 0.8222, 0.8891, 0.7983], ["O", 0.8028, 0.8635, 0.5257], ["O", 0.9074, 0.7532, 0.3612], ["Mg", 0.53, 0.8117, 0.906], ["Mg", 0.4786, 0.0406, 0.9464], ["Mg", 0.7777, 0.5254, 0.0153], ["Y", 0.465, 0.8772, 0.3936], ["Y", 0.8468, 0.3516, 0.81], ["N", 0.7464, 0.1231, 0.0125], ["O", 0.3431, 0.001, 0.8444], ["Y", 0.0291, 0.6094, 0.8042], ["O", 0.7078, 0.6698, 0.651], ["Mg", 0.3683, 0.2619, 0.9875], ["N", 0.8319, 0.3949, 0.6283], ["Mg", 0.0609, 0.1453, 0.828], ["Mg", 0.971, 0.9191, 0.0464], ["Y", 0.7248, 0.0095, 0.1757], ["O", 0.607, 0.1671, 0.2167], ["O", 0.1083, 0.023, 0.4048], ["O", 0.1588, 0.7705, 0.7886], ["O", 0.0938, 0.541, 0.9789], ["O", 0.2037, 0.9685, 0.1232], ["Mg", 0.717, 0.8567, 0.6659], ["Mg", 0.694, 0.2328, 0.3437], ["O", 0.0315, 0.4121, 0.7695], ["Y", 0.1949, 0.3834, 0.3242], ["O", 0.647, 0.6885, 0.9338], ["Mg", 0.0002, 0.8764, 0.7956], ["O", 0.214, 0.1923, 0.9061], ["O", 0.0344, 0.7945, 0.1534], ["O", 0.5602, 0.8408, 0.5605], ["O", 0.3299, 0.7978, 0.2751], ["O", 0.7907, 0.0919, 0.3366], ["Y", 0.1807, 0.3828, 0.8776], ["O", 0.4206, 0.1239, 0.6357], ["O", 0.3956, 0.0361, 0.3273], ["N", 0.5442, 0.4853, 0.6996], ["Mg", 0.2926, 0.6821, 0.8589], ["Mg", 0.7964, 0.2079, 0.6064], ["O", 0.796, 0.8486, 0.0851], ["O", 0.7645, 0.6166, 0.1656], ["Mg", 0.2362, 0.52, 0.5929], ["O", 0.4677, 0.3769, 0.1403], ["O", 0.5201, 0.2065, 0.9417], ["N", 0.1583, 0.1712, 0.6509], ["O", 0.8323, 0.3763, 0.0959], ["Y", 0.0328, 0.3244, 0.5994], ["Mg", 0.2821, 0.6604, 0.3729], ["Mg", 0.578, 0.1693, 0.6238], ["Y", 0.0055, 0.593, 0.4198], ["Mg", 0.3966, 0.488, 0.7912], ["Mg", 0.8014, 0.7769, 0.9239], ["Mg", 0.2203, 0.9164, 0.9323], ["O", 0.0127, 0.2644, 0.9678], ["O", 0.1365, 0.7406, 0.4225], ["O", 0.9913, 0.5047, 0.2561], ["Y", 0.6671, 0.4349, 0.5296], ["Mg", 0.0305, 0.0674, 0.5883], ["O", 0.814, 0.5519, 0.4418], ["O", 0.6487, 0.2511, 0.4999], ["Mg", 0.8128, 0.4852, 0.2677], ["O", 0.6445, 0.4394, 0.9392], ["N", 0.6391, 0.862, 0.302], ["Y", 0.521, 0.5144, 0.2744], ["Y", 0.5039, 0.6588, 0.6147], ["O", 0.3253, 0.6505, 0.5376], ["Mg", 0.7268, 0.9916, 0.4591], ["Y", 0.1528, 0.1469, 0.0787], ["O", 0.3537, 0.1397, 0.1045], ["O", 0.3147, 0.263, 0.3906], ["Y", 0.9768, 0.1327, 0.3286], ["Y", 0.1954, 0.7955, 0.6043], ["O", 0.4735, 0.8939, 0.055], ["O", 0.9066, 0.1686, 0.7503], ["Mg", 0.8463, 0.572, 0.6198], ["Y", 0.0248, 0.4099, 0.1006], ["Y", 0.7441, 0.0662, 0.8256], ["O", 0.6771, 0.2396, 0.7499], ["O", 0.0736, 0.263, 0.23], ["O", 0.6959, 0.0477, 0.6188], ["O", 0.5644, 0.5981, 0.437], ["N", 0.1275, 0.4497, 0.4844]]}, "structure_after_r2scan": {"lattice_angstrom": [[11.855, -0.038, 0.083], [-0.038, 11.558, -0.037], [0.083, -0.037, 11.364]], "sites_fractional": [["O", 0.2203, 0.3652, 0.0831], ["O", 0.9714, 0.0641, 0.1452], ["Y", 0.2837, 0.1087, 0.5038], ["O", 0.5855, 0.9507, 0.8235], ["Mg", 0.1003, 0.7072, 0.0254], ["Mg", 0.3659, 0.9887, 0.1677], ["Mg", 0.5543, 0.3287, 0.8227], ["Mg", 0.5371, 0.566, 0.9909], ["O", 0.9395, 0.1813, 0.5094], ["Y", 0.144, 0.8784, 0.2773], ["O", 0.3188, 0.9177, 0.5463], ["Mg", 0.3326, 0.4865, 0.0991], ["Y", 0.7217, 0.7254, 0.4259], ["O", 0.8379, 0.5512, 0.8542], ["Mg", 0.6755, 0.5707, 0.7942], ["Y", 0.4411, 0.2146, 0.2652], ["Mg", 0.3818, 0.759, 0.1114], ["O", 0.0402, 0.9064, 0.6253], ["O", 0.4291, 0.7512, 0.7774], ["Mg", 0.9437, 0.8149, 0.5255], ["O", 0.3217, 0.5301, 0.2693], ["Mg", 0.8919, 0.7225, 0.196], ["Y", 0.6478, 0.2771, 0.0675], ["Mg", 0.8965, 0.1892, 0.0542], ["O", 0.063, 0.9868, 0.9109], ["O", 0.9808, 0.6614, 0.6094], ["Mg", 0.3067, 0.1635, 0.7693], ["Y", 0.439, 0.9355, 0.6957], ["O", 0.3809, 0.5528, 0.948], ["O", 0.5089, 0.6511, 0.1385], ["O", 0.6657, 0.3918, 0.299], ["O", 0.2555, 0.7621, 0.0036], ["O", 0.2428, 0.528, 0.7517], ["Mg", 0.6505, 0.7538, 0.1473], ["O", 0.9701, 0.7525, 0.923], ["O", 0.3701, 0.3243, 0.8325], ["O", 0.8227, 0.8881, 0.7976], ["O", 0.7944, 0.8615, 0.5285], ["O", 0.9057, 0.7549, 0.364], ["Mg", 0.5324, 0.8105, 0.9039], ["Mg", 0.4853, 0.0389, 0.9421], ["Mg", 0.772, 0.5246, 0.018], ["Y", 0.4658, 0.8769, 0.3935], ["Y", 0.8473, 0.3501, 0.8135], ["N", 0.7515, 0.123, 0.0139], ["O", 0.3459, 0.0033, 0.8503], ["Y", 0.0263, 0.6049, 0.8007], ["O", 0.7043, 0.6654, 0.6473], ["Mg", 0.3758, 0.2657, 0.9996], ["N", 0.8325, 0.3931, 0.6275], ["Mg", 0.0622, 0.1433, 0.8288], ["Mg", 0.9684, 0.9174, 0.0461], ["Y", 0.7242, 0.0057, 0.1752], ["O", 0.6078, 0.1596, 0.2177], ["O", 0.1121, 0.0291, 0.4034], ["O", 0.1559, 0.7544, 0.7796], ["O", 0.0966, 0.5424, 0.975], ["O", 0.209, 0.9736, 0.1219], ["Mg", 0.7069, 0.8615, 0.6704], ["Mg", 0.696, 0.2296, 0.3418], ["O", 0.0305, 0.4096, 0.7718], ["Y", 0.2061, 0.3799, 0.3205], ["O", 0.6467, 0.6902, 0.9319], ["Mg", 0.9999, 0.8736, 0.7947], ["O", 0.2123, 0.1906, 0.9116], ["O", 0.0351, 0.7975, 0.152], ["O", 0.5551, 0.8393, 0.5634], ["O", 0.3311, 0.804, 0.2726], ["O", 0.7938, 0.0918, 0.335], ["Y", 0.1812, 0.3806, 0.879], ["O", 0.4239, 0.1218, 0.6379], ["O", 0.4011, 0.04, 0.3351], ["N", 0.5449, 0.4819, 0.7009], ["Mg", 0.2905, 0.6785, 0.8552], ["Mg", 0.7979, 0.2066, 0.6054], ["O", 0.8, 0.8434, 0.0865], ["O", 0.7489, 0.6158, 0.17], ["Mg", 0.2402, 0.5156, 0.5834], ["O", 0.4644, 0.3767, 0.1378], ["O", 0.5225, 0.2031, 0.9493], ["N", 0.1602, 0.1738, 0.6536], ["O", 0.8324, 0.3774, 0.0936], ["Y", 0.0314, 0.3258, 0.5985], ["Mg", 0.2836, 0.6637, 0.3669], ["Mg", 0.581, 0.1657, 0.6278], ["Y", 0.0029, 0.5948, 0.4132], ["Mg", 0.3964, 0.4805, 0.7892], ["Mg", 0.804, 0.7719, 0.9214], ["Mg", 0.2227, 0.9253, 0.9439], ["O", 0.0169, 0.2669, 0.9726], ["O", 0.1385, 0.7354, 0.4128], ["O", 0.9673, 0.5425, 0.2317], ["Y", 0.666, 0.4334, 0.5318], ["Mg", 0.0408, 0.0656, 0.5811], ["O", 0.8112, 0.5478, 0.4372], ["O", 0.6472, 0.2503, 0.4995], ["Mg", 0.8042, 0.4858, 0.2655], ["O", 0.642, 0.4402, 0.9434], ["N", 0.6382, 0.864, 0.3038], ["Y", 0.5237, 0.5166, 0.2696], ["Y", 0.5027, 0.6556, 0.6142], ["O", 0.327, 0.6508, 0.5331], ["Mg", 0.7249, 0.9882, 0.4558], ["Y", 0.1539, 0.155, 0.0865], ["O", 0.347, 0.1518, 0.1223], ["O", 0.3209, 0.2686, 0.3995], ["Y", 0.9767, 0.1326, 0.3288], ["Y", 0.1902, 0.7928, 0.5963], ["O", 0.4736, 0.8992, 0.0539], ["O", 0.9061, 0.1697, 0.7574], ["Mg", 0.8426, 0.5703, 0.6167], ["Y", 0.022, 0.4168, 0.1021], ["Y", 0.7494, 0.0656, 0.825], ["O", 0.6784, 0.2395, 0.7549], ["O", 0.0654, 0.2757, 0.239], ["O", 0.7004, 0.0501, 0.617], ["O", 0.5667, 0.5932, 0.4367], ["N", 0.1237, 0.4518, 0.476]]}, "run_times": ["r²SCAN and HSE06 on the channel's crystal in our DFT code (4 atoms): 11 s on 16 vCPUs (Intel Xeon).", "melt, quench and vibrations of the glass with PET-MAD, 6 runs (118 atoms): 2,287 to 2,419 s each on 4 vCPUs (AMD EPYC).", "r²SCAN relaxation of the glass in our DFT code, 6 runs (118 atoms): 241 to 611 s each on 16 vCPUs (Intel Xeon).", "levels of the glass in our DFT code, once with HSE06 and twice with dielectric-dependent PBE0, 6 runs (118 atoms): 428 to 730 s each on 16 vCPUs (Intel Xeon).", "melt and quench of the insulator on the channel with PET-MAD, 10 runs (299 atoms): 1,150 to 1,683 s each on 16 vCPUs (AMD EPYC).", "r²SCAN relaxation of the stack in our DFT code, 10 runs (389 atoms): 443 to 1,243 s each on 16 vCPUs (Intel Xeon)."]}